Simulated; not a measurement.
{"material": "amorphous In₉₂W₈ oxide", "family": "amorphous oxide semiconductors", "design": {"base": "In", "second": "W", "second_percent": 8, "third": null, "third_percent": 0, "fourth": null, "fourth_percent": 0}, "nominal_atomic_percent": {"In": 35.11, "O": 61.83, "W": 3.05}, "method": "One cell of this glass, which learned potentials quenched from the melt and DFT then relaxed. One cell's values scatter about the glass's. Springs kept the hot anions from pairing. So fast a quench leaves more disorder than a real glass has, and the composition may really crystallise or unmix. VASP then calculated the cells in r²SCAN+rVV10 at one k-point, without spin. A cell counts as relaxed if no force is over 0.15 eV/Å. A learned potential proposes how the ions follow a strain or a field, and directions in which it slides are pinned. That can leave one cell's modulus a fifth too high. The moduli are Voigt's averages, an upper bound. Neighbours are counted within 1.32 times the cation's usual distance to its three nearest anions, and their means are over the cations. The mean bond length averages each kind of bond's median. The formation energy is from the elements' crystals and molecules, whose runs had their own cutoff and k-meshes, with no correction. The electrons' responses are plain r²SCAN's. ε∞ is from our DFT code, by perturbation theory on a 3×3×3 mesh, with the cells as VASP had relaxed them. The ions' part of κ is VASP's, with Born charges from a finite field at one k-point. The spectrum is VASP's, of independent electrons on a 3×3×3 mesh, with the empty bands raised by HSE06's shift. Tauc's line is fitted where α is 30,000 to 200,000 per cm, and no gap is given where it ends well below the cells' lowest transitions. The index is at 633 nm, from our DFT code's ε∞, with that spectrum's dispersion.", "check_against_measurements": {"summary": "Against measurements on dense films and bulk glasses of oxides and oxynitrides, this method's mean error, and its root-mean-square error in a change, were: density 1% low and 5% (45 cases); Young's modulus 18% low and 21% (29 cases); index 1% high and 3% (34 cases); dielectric constant κ 3% low and 37% (76 cases); Tauc gap 13% low and 23% (31 cases, and 1 with no value). Over amorphous materials of all sorts, they were 1% high and 2% for 50 bond lengths, and 1% high and 13% for 53 coordination numbers. No formation energy or thermal conductivity was compared. Those cases had ε∞ from VASP's finite field at one k-point, so the index and κ with our DFT code's ε∞ haven't been compared with measurements.", "properties": {"density": {"bar": "met", "least_change_taken_as_resolved": "12%"}, "Young's modulus": {"bar": "missed, with an error in a change of 21% (23% among films), against a bar of 11% and 64% for predicting no change", "least_change_taken_as_resolved": "26%"}, "refractive index": {"bar": "missed, with an error in a change of 4.1% among films, against a bar of 3.5% and 19% for predicting no change", "least_change_taken_as_resolved": "7%"}, "dielectric constant κ": {"bar": "missed, with an error in a change of 37% (45% among films), against a bar of 15% and 90% for predicting no change", "least_change_taken_as_resolved": "57%"}, "mean bond length": {"bar": "missed, with an error in a change of 2.7% among films, against a bar of 2% and 22% for predicting no change", "least_change_taken_as_resolved": "4%"}, "mean coordination number": {"bar": "missed, with an error in a change of 13% (15% among films), against a bar of 10% and 69% for predicting no change", "least_change_taken_as_resolved": "17%"}}}, "atoms_in_the_cell": {"In": 34, "O": 60, "W": 3}, "density_g_per_cm3": 7.045, "youngs_modulus_gpa": 104.748, "mean_coordination": 5.703, "mean_bond_length_angstrom": 2.14, "formation_energy_ev_per_atom": -1.84, "static_dielectric_constant": 20.198, "refractive_index": 2.201, "tauc_gap_ev": 2.664, "bulk_modulus_gpa": 109.178, "shear_modulus_gpa": 39.082, "electronic_dielectric_constant": 4.564, "hse06_gap_between_levels_at_gamma_ev": 2.454, "failures": [], "structure_from_the_learned_potential": {"cubic_cell_side_angstrom": 10.866, "positions_angstrom": {"In": [[4.555, 3.936, 5.491], [9.757, 10.695, 2.781], [6.917, 2.793, 7.656], [6.545, 4.085, 0.656], [4.125, 3.112, 2.236], [9.644, 6.682, 10.192], [9.663, 3.234, 5.656], [1.0, 7.682, 2.223], [1.285, 2.238, 3.243], [10.371, 10.041, 10.489], [6.612, 5.532, 3.752], [4.608, 0.278, 5.808], [9.515, 7.654, 4.478], [1.289, 5.193, 4.369], [7.996, 5.742, 6.793], [4.096, 6.849, 1.98], [4.492, 4.58, 8.605], [9.763, 3.107, 9.502], [9.759, 4.358, 2.081], [3.459, 7.496, 5.284], [6.593, 8.925, 4.868], [1.419, 5.246, 7.672], [7.042, 8.876, 1.72], [4.535, 1.351, 10.109], [6.548, 10.176, 8.44], [1.662, 4.436, 0.003], [7.001, 1.862, 4.234], [1.478, 1.414, 0.091], [0.024, 8.264, 7.445], [1.992, 7.552, 10.175], [1.704, 2.282, 7.355], [7.534, 1.139, 0.69], [2.687, 10.271, 7.999], [1.251, 10.169, 4.972]], "O": [[1.865, 8.911, 6.545], [2.931, 9.708, 3.706], [7.804, 5.037, 2.061], [4.742, 8.954, 5.85], [5.668, 3.401, 3.717], [4.665, 0.03, 7.977], [9.569, 9.657, 8.515], [9.945, 6.724, 6.323], [10.045, 9.673, 5.949], [3.23, 3.794, 7.129], [7.537, 7.022, 5.111], [8.605, 10.188, 0.939], [5.682, 2.186, 1.082], [5.923, 8.114, 8.481], [8.358, 1.516, 2.662], [0.688, 3.788, 6.252], [6.222, 10.834, 10.352], [3.213, 0.085, 0.29], [2.467, 1.261, 8.996], [5.902, 7.582, 2.939], [5.677, 2.137, 6.091], [8.821, 3.754, 7.697], [10.825, 8.048, 0.38], [5.286, 7.728, 0.239], [5.197, 10.073, 1.969], [5.987, 0.048, 4.314], [10.444, 1.249, 10.097], [0.625, 10.767, 1.395], [3.121, 2.929, 0.261], [2.742, 3.668, 3.871], [2.826, 8.618, 1.31], [8.126, 2.972, 10.755], [8.26, 9.156, 3.469], [0.409, 6.725, 8.828], [10.661, 1.12, 7.276], [0.16, 0.856, 4.184], [7.864, 7.648, 0.161], [1.411, 9.287, 9.267], [8.61, 1.379, 5.665], [3.116, 1.201, 2.653], [7.997, 0.991, 8.269], [2.917, 5.796, 9.208], [10.228, 4.873, 0.061], [2.553, 0.705, 6.115], [1.972, 6.261, 6.005], [2.547, 6.857, 3.468], [5.532, 2.89, 9.209], [4.901, 4.994, 1.644], [4.795, 5.873, 4.818], [5.959, 5.425, 9.933], [10.648, 3.671, 3.829], [0.91, 3.653, 9.019], [7.956, 4.282, 5.105], [7.524, 9.904, 6.619], [0.105, 8.953, 3.594], [10.573, 6.218, 3.153], [0.682, 3.055, 1.394], [6.049, 4.754, 7.164], [8.095, 6.561, 8.798], [2.11, 6.214, 0.923]], "W": [[3.469, 10.285, 2.029], [6.474, 7.152, 9.868], [9.178, 0.119, 7.001]]}}, "structure_relaxed_by_dft": {"cubic_cell_side_angstrom": 10.847, "positions_angstrom": {"In": [[4.536, 3.943, 5.475], [9.743, 10.684, 2.786], [6.9, 2.787, 7.639], [6.532, 4.074, 0.651], [4.117, 3.101, 2.231], [9.619, 6.677, 10.194], [9.651, 3.214, 5.639], [0.995, 7.673, 2.224], [1.284, 2.232, 3.242], [10.365, 10.021, 10.476], [6.601, 5.533, 3.742], [4.609, 0.287, 5.796], [9.494, 7.638, 4.465], [1.283, 5.192, 4.367], [7.98, 5.726, 6.777], [4.092, 6.835, 1.977], [4.479, 4.568, 8.602], [9.75, 3.108, 9.483], [9.738, 4.344, 2.078], [3.456, 7.497, 5.269], [6.575, 8.911, 4.842], [1.409, 5.245, 7.66], [7.033, 8.873, 1.709], [4.546, 1.33, 10.092], [6.545, 10.128, 8.434], [1.663, 4.427, 0.007], [6.992, 1.881, 4.21], [1.48, 1.409, 0.088], [0.021, 8.241, 7.435], [1.995, 7.544, 10.169], [1.707, 2.277, 7.342], [7.54, 1.138, 0.686], [2.698, 10.247, 7.993], [1.249, 10.156, 4.971]], "O": [[1.863, 8.898, 6.549], [2.921, 9.663, 3.717], [7.79, 5.023, 2.056], [4.737, 8.955, 5.85], [5.652, 3.411, 3.7], [4.675, 0.04, 7.98], [9.541, 9.629, 8.505], [9.938, 6.695, 6.31], [10.028, 9.645, 5.937], [3.22, 3.793, 7.123], [7.526, 7.012, 5.11], [8.615, 10.177, 0.943], [5.682, 2.166, 1.087], [5.866, 8.091, 8.447], [8.372, 1.543, 2.645], [0.687, 3.783, 6.242], [6.238, 10.782, 10.351], [3.216, 0.092, 0.296], [2.462, 1.248, 8.98], [5.897, 7.571, 2.935], [5.661, 2.139, 6.075], [8.808, 3.752, 7.677], [10.808, 8.041, 0.386], [5.264, 7.707, 0.231], [5.176, 10.047, 1.96], [5.987, 0.059, 4.291], [10.417, 1.244, 10.09], [0.656, 10.748, 1.415], [3.131, 2.928, 0.255], [2.741, 3.67, 3.874], [2.817, 8.599, 1.297], [8.099, 2.965, 10.707], [8.251, 9.148, 3.459], [0.402, 6.714, 8.831], [10.649, 1.119, 7.252], [0.147, 0.862, 4.195], [7.835, 7.637, 0.165], [1.415, 9.284, 9.268], [8.589, 1.365, 5.643], [3.109, 1.199, 2.67], [7.976, 0.982, 8.248], [2.915, 5.807, 9.187], [10.207, 4.861, 0.064], [2.553, 0.711, 6.093], [1.973, 6.263, 6.001], [2.538, 6.839, 3.463], [5.522, 2.88, 9.197], [4.882, 4.982, 1.626], [4.788, 5.883, 4.81], [5.951, 5.405, 9.917], [10.635, 3.665, 3.821], [0.914, 3.643, 9.006], [7.935, 4.257, 5.078], [7.512, 9.875, 6.597], [0.106, 8.941, 3.595], [10.541, 6.211, 3.144], [0.68, 3.041, 1.389], [6.034, 4.752, 7.152], [8.074, 6.581, 8.775], [2.099, 6.195, 0.933]], "W": [[3.446, 10.263, 2.031], [6.454, 7.136, 9.832], [9.155, 0.111, 6.983]]}}, "run_times": ["melt and quench on the learned potential PET-MAD-S 1.6, 4 runs (97 to 102 atoms): 2,312 to 2,880 s each on 16 vCPUs (AMD EPYC, Intel Xeon).", "melt and quench on the learned potential PET-MAD-S 1.6, 2 runs (97 atoms): 5,518 to 7,030 s each on 4 vCPUs (AMD EPYC, Intel Xeon).", "r²SCAN response to a field in our DFT code, 4 runs (97 to 102 atoms): 29 to 45 s each on one H100."]}